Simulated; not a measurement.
{"formula": "VRhGe", "space_group": "Pnma", "property": "magnetocrystalline anisotropy and orbital moments", "method": {"name": "r²SCAN with spin–orbit coupling, in the projected form, by second variation, summed by tetrahedra, without the spins' canting", "program": "dft", "known_error": "On 20 ferromagnetic metals in our tests, given their measured structures and orders, it had the measured easy direction for 16 and the anisotropy constant within a factor of two for 10, but another order can reverse its sign. r²SCAN has no unique form for spins that can tilt. On 60 random magnets with small cells, in the DFT code but with smearing, older PAW data and coarser k-meshes, the spin–orbit part in its multicollinear form, which we trust less, differed from the projected form's by a median of 21%, and had the other sign for 6."}, "notes": ["The anisotropy is for 0 K, and includes the dipolar energy. We haven't tested the orbital moments against measurements.", "The remaining notes are on the crystal's structure and ground state.", "r²SCAN can give a metal moments that are too large, or that the real one lacks, and can choose the wrong order.", "r²SCAN's large moments on V made several metals' volumes over 5% too large in our tests."], "caution": "The crystal's structure or ground state is in some doubt; see the notes after the results.", "structure": {"cell": {"a": 6.022, "b": 3.979, "c": 7.308}, "sites": [["V", "4c", 0.0302, 0.25, 0.1962], ["Rh", "4c", 0.1552, 0.25, 0.5583], ["Ge", "4c", 0.2501, 0.25, 0.8824]], "relaxed_in": "r²SCAN", "starting_structure": "a calculated one from the Open Quantum Materials Database"}, "values": {"anisotropy_constant_MJ_per_m3": 0.4, "anisotropy_energy_meV_per_magnetic_atom": 0.11, "easy_axis": "a", "hard_axis": "b", "direction_is_clear_of_the_k_point_error": true, "orbital_moments_μB": {"spins along a": {"V": -0.013}, "spins along c": {"V": -0.004}}}, "ground_state": {"method": "r²SCAN", "program": "dft", "energy_above_hull_meV_per_atom": 0, "magnetic_order": "antiferromagnetic"}, "notes_on_the_results": {"notes": ["In the calculated order, spins are parallel out to 3.11 Å, and opposed in all of the V–V pairs at 3.51 Å and in none at 3.98 Å. The real crystal's pattern can be another.", "Spin–orbit coupling is added to the collinear state by second variation. In r²SCAN the spin moments within atomic spheres are V ±1.93, Ge ±0.04 μB.", "The easiest direction is a. Spins along c cost 0.108 meV per magnetic atom more, and along b, the hardest, 0.124. The barrier between the first two is K = 0.396 MJ/m³, to within about 0.037 from the k-points and how they are summed.", "In meV per magnetic atom, the energy along c less that along a is made of +0.075 from spin–orbit coupling in second variation with smearing, −0.011 from removing the smearing and +0.044 from the dipolar fields between the atoms (without a sample's shape). Half the change in each element's spin–orbit energy is V +0.068, Rh +0.052, Ge −0.040. That splits what two elements cause together equally between them, and would add up to the first part if second order were exact.", "Orbital moments are means over a site's atoms, projected on orthogonalised (Löwdin) atomic orbitals, in second variation, and positive where parallel to the atom's spin.", "The dipolar part is summed over the spin density of the run without spin–orbit coupling. It leaves out each atom's field on itself, taking an atom to be all the points that lie nearest to it. With touching spheres as the atoms, it would be +0.045 meV per magnetic atom, in place of +0.044.", "In its projected form, r²SCAN sees the spin density only along the direction that is being tested, so a tilt of the spins away from that direction has no exchange field. Symmetry lets the spins cant when they lie along some of these directions. The projected form leaves out the energy of that canting, which can exceed the whole anisotropy, and reverse its sign.", "The finest k-mesh has 6,750 points. The directions' energies are summed on it by tetrahedra, which have no smearing but converge more slowly with the k-mesh. The density, the spin and orbital moments and the elements' shares have a Gaussian smearing of 0.1 eV. The PAW data and the cutoff, of 495 eV, are the defaults of the DFT code.", "The remaining notes are on the crystal's structure and ground state.", "Learned potentials relaxed some other structures of this formula and put them higher, and DFT didn't calculate them, so one may still be lower."]}, "run_times": {"this_property": ["r²SCAN single point (12 atoms, 250 k-points, spin-polarised): 48 s on 8 vCPUs (Intel Xeon).", "NumPy and SciPy, dipolar sum over the spin density: 7 s on 8 vCPUs (Intel Xeon).", "r²SCAN single point with force-theorem magnetic anisotropy, continued from the converged state, 2 runs (12 atoms, 250 k-points, spin-polarised): 9.6 min (2,000-point k-mesh for the non-self-consistent bands) and 22 min (6,750-point k-mesh for the non-self-consistent bands) on 8 vCPUs (Intel Xeon).", "Together these used 4.3 vCPU-hours."]}}